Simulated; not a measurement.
{"formula": "MgGaF5", "space_group": "C222_1", "property": "band gap under pressure", "method": {"name": "r²SCAN, from cells of slightly less and more volume with the shape and atoms relaxed, at 0 K", "program": "dft", "known_error": "In our tests of r²SCAN on nine mostly stiff crystals without moments, the gap's dE/d ln V was on average 1.0 eV from the measured one and its dE/dP 7 meV per GPa, though a soft crystal's error per GPa can be many times that."}, "notes": ["The remaining notes are on the crystal's structure and ground state.", "The gap of a halide in r²SCAN is typically 25 to 35% too narrow, by our tests."], "structure": {"cell": {"a": 4.744, "b": 14.141, "c": 4.575}, "sites": [["Mg", "4b", 0, 0.1887, 0.25], ["Ga", "4b", 0, 0.4083, 0.25], ["F", "4a", 0.6626, 0, 0], ["F", "8c", 0.1716, 0.3026, 0.0338], ["F", "8c", 0.1953, 0.1018, 0.9973]], "relaxed_in": "r²SCAN", "starting_structure": "a calculated one, made by putting other elements into a structure from the Materials Project or the Crystallography Open Database and relaxing it with the learned potential PET-OMat"}, "values": {"gap_slope_with_pressure_meV_per_GPa": 63.7, "gap_slope_with_log_volume_eV": -5.63, "least_direct_gap_slope_with_log_volume_eV": -6.11, "hydrostatic_bulk_modulus_GPa": 88.4}, "ground_state": {"method": "r²SCAN", "program": "dft", "energy_above_hull_meV_per_atom": 17, "band_gap_eV": 6.82, "magnetic_order": "none"}, "notes_on_the_results": {"notes": ["With 2% less and more volume (steps of 0.02 in ln V), and the shape and atoms relaxed, the pressure changes by +1.85 and −1.68 GPa, which is a bulk modulus of 88.4 GPa. Each 1% of volume changes a by 0.44%, b by 0.31% and c by 0.25%.", "The r²SCAN gap changes by +112 meV when squeezed and by −113 meV when stretched, so dE/d ln V is −5.63 eV and dE/dP is 63.7 meV per GPa.", "The least direct gap changes by +118 meV when squeezed and by −126 meV when stretched, so its dE/d ln V is −6.11 eV and its dE/dP is 69.2 meV per GPa."]}, "run_times": {"this_property": ["r²SCAN relaxation in a fixed cell, 6 runs (14 atoms, 240 k-points): from 10 s (2 steps) to 22 s (5 steps) on 16 vCPUs (AMD EPYC), summing to 90 s.", "r²SCAN single point with band energies, 3 runs (14 atoms, 75 k-points, bands at 49 k-points): 14 to 15 s each on 4 vCPUs (AMD EPYC), summing to 43 s.", "Together these used 27 vCPU-minutes."]}}